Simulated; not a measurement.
{"formula": "HfNb2Si2", "space_group": "P4/mbm", "property": "vacancy", "of": {"defect": "Si vacancy", "charge": 0}, "method": {"name": "r²SCAN supercell, relaxed in a fixed cell", "program": "dft", "known_error": "In 25 pure metals the vacancy's energy was 0.3 eV from the measured one on average and up to 1.1 eV off; no alloy or metallic compound was checked, and of magnetic compounds only two oxides, whose O vacancies were 0.3 and 0.9 eV too high."}, "notes": ["It is in a supercell of 60 atoms that repeats every 9.7 Å.", "In the compound the chemical potential of Si is at most its element's, and wherever it is lower, the vacancy costs less by as much.", "The values leave out spin–orbit coupling."], "structure": {"cell": {"a": 6.849, "c": 3.497}, "sites": [["Hf", "2a", 0, 0, 0], ["Nb", "4h", 0.1712, 0.6712, 0.5], ["Si", "4g", 0.3753, 0.8753, 0]], "relaxed_in": "r²SCAN", "starting_structure": "a calculated one from the Open Quantum Materials Database"}, "values": {"formation_energy_with_its_atom_put_in_its_element_eV": 2.8, "the_same_with_no_atom_moved_eV": 3.19, "element_as": "Si (space group Fd-3m)", "change_of_net_moment_muB": 0.0}, "ground_state": {"method": "r²SCAN", "program": "dft", "energy_above_hull_meV_per_atom": 10, "magnetic_order": "none"}, "notes_on_the_results": {"notes": ["Relaxing moves the nearest atoms: 1 Si by 0.17 Å inwards; 6 Nb by 0.06 Å outwards; 2 Hf by 0.10 Å inwards.", "A learned potential (PET-OMat) gave DFT its first guess, and found no other low minimum by pushing the atoms around this vacancy."]}, "run_times": {"this_property": ["The learned potential PET-OMat, relaxations of a supercell with a vacancy (59 atoms, 1 defect position): 45 s on 16 vCPUs (AMD EPYC).", "r²SCAN relaxation in a fixed cell, 2 runs (3×3×3 k-mesh, 4 steps): 39 s (59 atoms) and 46 s (60 atoms) on 16 vCPUs (AMD EPYC).", "r²SCAN single point, 4 runs (59 atoms): from 26 s (3×3×3 k-mesh) to 1.8 min (150 k-points) on 16 vCPUs (AMD EPYC), summing to 4.7 min.", "r²SCAN single point, 2 runs (10 atoms): 8 s (162 k-points) and 21 s (900 k-points) on 4 vCPUs (AMD EPYC).", "Together these used 1.9 vCPU-hours.", "Its runs, timed or not, include those on the perfect crystal, but not any shared ones behind its element's energy."]}}